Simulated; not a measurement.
{"formula": "RbYTe2", "space_group": "P6_3/mmc", "property": "lattice thermal conductivity", "of": {"temperature_K": 600}, "method": {"name": "the phonons' Boltzmann equation with three-phonon, four-phonon and isotope scattering, and wave-like tunnelling between branches, on forces from r²SCAN+rVV10", "program": "The DFT code, phono3py 4.13 and FourPhonon 1.3, with our own scripts for the force constants", "known_error": "In our test of r²SCAN near 300 K on 44 crystals that are bonded in three dimensions, it lay typically 13% above single crystals' measured values and 50% above polycrystals', and one in ten was off by a factor of 2."}, "notes": ["The crystal is taken as perfectly ordered, and any mixing of its elements on one kind of site, as in a solid solution, would usually lower the conductivity, and greatly if their masses differ widely.", "The conductivity is a mean over directions, for the perfect lattice as it is at 0 K, whether or not that survives to this temperature.", "The force constants were fitted to the forces in 78 randomly displaced supercells, with Born charges found by perturbation theory with r²SCAN.", "The strongest bonds set the cubic forces' share, which says little of a loosely held atom.", "The carriers' medians are weighted by the heat that each mode carries, and that of the free path needn't be the product of the other two. These medians follow whichever modes still carry the heat, so more scattering can raise them.", "Branches are counted from the lowest at each wavevector.", "The phonons' mesh has 1,445 wavevectors, and a listed mode's share of the heat is that of all its equivalent wavevectors together. The modes nearest Γ also stand for the longer waves that the mesh misses, so their shares, and those of the lowest frequencies, depend on the mesh. The four-phonon rates are sampled at random, so the lifetime and share of a mode that is scattered mostly that way can be far off.", "Tunnelling between branches is in the conductivity, and is left out of the shares of the heat and of the medians.", "Wavevectors q are in the reciprocal axes of the conventional cell.", "The values leave out spin–orbit coupling.", "The remaining notes are on the crystal's structure and ground state.", "The gap in r²SCAN+rVV10 is typically 20 to 30% too narrow, by our tests.", "With spin–orbit coupling a gap in r²SCAN+rVV10 is usually too narrow, so it needn't be nearer the real one than the gap without."], "caution": "Some of these results are doubtful; see the notes after them.", "structure": {"cell": {"a": 4.48, "c": 16.929}, "sites": [["Rb", "2c", "1/3", "2/3", 0.25], ["Y", "2a", 0, 0, 0], ["Te", "4f", "1/3", "2/3", 0.6009]], "relaxed_in": "r²SCAN+rVV10", "starting_structure": "a calculated one from the Materials Project"}, "values": {"conductivity_W_per_m_K": 1.3, "conductivity_by_axis_W_per_m_K": {"a": 1.5, "b": 1.5, "c": 0.98}, "isotopically_pure_conductivity_W_per_m_K": 1.3, "conductivity_in_100_nm_grains_W_per_m_K": 1.1, "conductivity_by_axis_within_one_100_nm_grain_W_per_m_K": {"a": 1.2, "b": 1.2, "c": 0.85}, "frequency_below_which_heat_is_carried_in_100_nm_grains_cm-1": {"50%": 52, "90%": 108}, "percent_of_heat_by_the_lowest_three_branches_in_100_nm_grains": 46, "lattice_thermal_diffusivity_mm2_per_s": 1.2, "isochoric_heat_capacity_MJ_per_m3_K": 1.12, "heat_carriers": {"median_free_path_nm": 7.3, "median_speed_km_per_s": 1.6, "median_lifetime_ps": 5.2, "percent_of_heat_capacity_that_carries_half_the_heat": 5.1}, "frequency_below_which_heat_is_carried_cm-1": {"50%": 47, "90%": 95}, "percent_of_heat_by_frequency_cm-1": {"0 to 20": 22, "20 to 40": 18, "40 to 60": 28, "60 to 80": 15, "80 to 100": 7, "100 to 120": 1, "120 to 140": 1, "140 to 160": 4, "over 160": 2}, "percent_of_heat_by_branch": {"1": 22, "2": 12, "3": 20, "4": 7, "5": 9, "6": 6, "7 to 24": 24}, "modes_that_carry_the_most_heat": [{"branch": 3, "at": "q = (1/17, 0, 0)", "equivalent_wavevectors": 6, "frequency_cm-1": 17, "speed_km_per_s": 3.3, "lifetime_ps": 54, "percent_of_heat": 5.7}, {"branch": 1, "at": "q = (1/17, 0, 0)", "equivalent_wavevectors": 6, "frequency_cm-1": 10, "speed_km_per_s": 1.9, "lifetime_ps": 150, "percent_of_heat": 4.9}, {"branch": 1, "at": "q = (1/17, 0, 1/5)", "equivalent_wavevectors": 12, "frequency_cm-1": 12, "speed_km_per_s": 1.9, "lifetime_ps": 64, "percent_of_heat": 3.4}, {"branch": 3, "at": "q = (0, 0, 1/5)", "equivalent_wavevectors": 2, "frequency_cm-1": 13, "speed_km_per_s": 3.3, "lifetime_ps": 58, "percent_of_heat": 1.6}, {"branch": 3, "at": "q = (1/17, 0, 1/5)", "equivalent_wavevectors": 12, "frequency_cm-1": 22, "speed_km_per_s": 3.3, "lifetime_ps": 7.0, "percent_of_heat": 1.2}, {"branch": 3, "at": "q = (1/17, 1/17, 0)", "equivalent_wavevectors": 6, "frequency_cm-1": 29, "speed_km_per_s": 3.1, "lifetime_ps": 18, "percent_of_heat": 1.2}, {"branch": 2, "at": "q = (1/17, 0, 1/5)", "equivalent_wavevectors": 12, "frequency_cm-1": 13, "speed_km_per_s": 1.9, "lifetime_ps": 18, "percent_of_heat": 1.1}, {"branch": 5, "at": "q = (2/17, 1/17, 1/5)", "equivalent_wavevectors": 24, "frequency_cm-1": 45, "speed_km_per_s": 2.6, "lifetime_ps": 6.2, "percent_of_heat": 1.0}], "heat_capacity_weighted_anharmonic_linewidth_percent_of_frequency": 3.3, "cubic_forces_at_classical_thermal_displacements_percent_of_harmonic": 30, "four_phonon_percent_of_heat_carrying_phonons_scattering": 17, "tunnelling_percent_of_conductivity": 10}, "ground_state": {"method": "r²SCAN+rVV10", "program": "dft", "energy_above_hull_meV_per_atom": 0, "magnetic_order": "none"}, "notes_on_the_results": {"notes": ["The conductivity would be 24% higher without four-phonon scattering, and 3% lower in the relaxation-time approximation.", "Our own correction for the longest sound waves, which phono3py's mesh samples poorly, gives 7% of the conductivity.", "The grains' walls are taken to scatter every phonon. The conductivity in grains includes 0.13 W/(m K) of tunnelling, which was calculated again with the walls' scattering added to the modes' widths. The values by axis within one grain include tunnelling.", "Tunnelling isn't calculated again for the mean values without four-phonon scattering and with one isotope of each element, but is held at 0.13 W/(m K).", "By the fitted force constants, the lowest optical mode at Γ is 31 cm⁻¹, moving the atoms mostly perpendicular to c, with 71% of its kinetic energy on Te and 29% on Y; and the lowest mode of the waves that double the cell, at A, is 20 cm⁻¹, moving the atoms mostly perpendicular to c, with 62% of its kinetic energy on Te, 23% on Y and 15% on Rb. Under 40 cm⁻¹ the fit can be off by tens of cm⁻¹, and can hide a weak instability. A mode can be low because its atoms are heavy, so these shares needn't show which atom is held most loosely.", "A separate calculation of its harmonic spectrum, by frozen waves, found no imaginary mode at its own wavevectors."]}, "run_times": {"this_property": ["Drawing of randomly displaced supercells: 1 s on 4 vCPUs (AMD EPYC).", "r²SCAN+rVV10 single point, 66 runs: from 5 s (32 atoms, 6 k-points) to 29 s (40 atoms, 20 k-points) on 16 vCPUs (AMD EPYC), summing to 13 min.", "r²SCAN+rVV10 single point, 16 runs: from 21 s to 29 s (both of those: 24 atoms, 8 k-points) on 4 vCPUs (AMD EPYC), summing to 6.3 min.", "r²SCAN DFPT permittivity and Born charges with their ground state (8 atoms, 72 k-points, 128-point k-mesh for the density and further k-points of its own for the field's response): 23 s on 16 vCPUs (AMD EPYC).", "phono3py and FourPhonon, phonon Boltzmann transport with three-phonon scattering and randomly sampled four-phonon processes, after a fit of force constants to given forces (8 atoms, 1,445 three-phonon q-points): 5.2 min on 16 vCPUs (AMD EPYC).", "Together these used 5.4 vCPU-hours."]}}